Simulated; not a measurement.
{"subject": "Diffusion of Ag along the Σ9 (111)/(-1-15)[1-10] asymmetric tilt boundary of Cu (fcc)", "series": ["Solutes and the host's own atoms diffusing along the Σ9 (111)/(-1-15)[1-10] asymmetric tilt boundary of Cu (fcc), in which the moving element changes", "Diffusion of Ag along grain boundaries of Cu (fcc), in which the boundary changes", "Diffusion of Ag along the Σ9 (111)/(-1-15)[1-10] asymmetric tilt boundary of metals, in which the host changes"], "method": "Plane-wave PAW r²SCAN, at a cutoff of 450 eV, with no spin–orbit coupling, zero-point energy, tunnelling or entropy. The periodic cell has 216 sites and one defect, 7.6 Å from its images. Its size is fixed, as are the atoms at its second boundary, 13.3 Å away on one side and 11.8 Å on the other side. The perfect crystal's cell has 108 sites, and meshes that are about as dense. A learned potential proposed the defect's forms and the hops between them, some of several atoms at once, within about 4.5 Å of the boundary. An optimiser of ours then relaxed on r²SCAN's forces the forms that might be lowest, and the forms and saddles of the lowest routes, aiming at 0.03 eV/Å, on 3 k-points and with a Gaussian smearing of 0.25 eV. Those runs had no spin. It passed by those of the host's hops that the potential, corrected by the case's DFT results, put about 0.3 eV or more under their route's top. For some lesser hop it found only a path that stays under the route's top, and no saddle. Hops in which atoms pass from site to site in a ring round the cell were left out. Each relaxed hop was traced from end to end, in steps that move no atom by more than about 1 Å, so a short one may have no points but its ends and its top. No frequencies were calculated. Each energy is a single point on 24 k-points, with a search for lower electronic states, extrapolated from a smearing of 0.15 eV. There the program solves a few k-points and interpolates to the rest, and the search's trials take a coarser mesh. The other methods are such single points on r²SCAN's deciding structures, on 24 k-points, scaled to their own volume of Cu: PBEsol (360 eV, lengths × 0.9964) and RPBE (360 eV, lengths × 1.0269). Lengths, charges and moments are r²SCAN's. A route is a chain of hops that carries Ag on without end, at least partly along the named direction, and its migration barrier is its highest point over that defect's lowest form. A guest and its vacancy or extra atom travel together, within about half the cell's width, so routes on which they part are left out. Each activation energy counts from the lowest state in its own cell, so where the boundary binds the mover it can have a higher one than the crystal and still carry more. An activation energy adds the cost of forming that defect from the lowest state of Ag in the same cell, with the host's atoms taken from or given to the perfect crystal.", "known_errors": "In random cases without a gap, a second search, twice as hard and on another potential, changed the easiest direction's value by 0.03 eV on average (2% of the mean value), and by over 0.1 eV in 4 of 32, and the other direction's by 0.02 eV on average (1% of the mean value), and by over 0.1 eV in 3 of 32. In tests, mostly of metals' grain boundaries, a new search in a cell of about twice the area changed the easiest direction's value by 0.15 eV on average (8% of the mean value), and by over 0.1 eV in 7 of 12, and the other direction's by 0.13 eV on average (6% of the mean value), and by over 0.1 eV in 3 of 11. One ordered boundary or interface at 0 K isn't a real one, which is more disordered and has many routes.", "lab_check": "This sort missed its lab check, of activation energies in metals. Differences between guests in one metal were off by 0.41 eV, or 148% of their measured size. Differences between metals' self-diffusion were off by 0.50 eV, or 54% of their measured size. Most guests' measurements are of the triple product, which includes segregation, and were compared with the route's top over the guest in the perfect crystal. The median of three of our higher-energy boundaries stood for a polycrystal. Each was taken in its easiest direction, though a real polycrystal needs the harder ones too.", "clean_boundary": {"method": "r²SCAN", "crystal": "fcc", "sigma": 9, "disorientation_deg": 38.94, "energy_J_m2": 0.731, "excess_volume_A": 0.14, "work_of_separation_J_m2": 2.71, "roomiest_hole_radius_A": 1.91, "roomiest_hole_radius_in_the_bulk_A": 1.79, "repeat_in_coincidence_cells": 2, "found_by": "A search of 11,649 trials on interatomic potentials, ranked by the learned PET-MAD, varied the grains' slide, the boundary's number of atoms and its repeat, at the crystal's composition. r²SCAN relaxed the lowest candidates, and this is the lowest of those that ended soundly, or the simplest that ties with it. Another form lies within 3% of its energy. A candidate whose thin grains transformed to their middles fell lower, so this form is metastable in this cell."}, "doubts": ["Some of these results are doubtful; see the notes after them."], "in_the_perfect_crystal": [{"defect": "Ag on a site", "searched": {"PET-MAD": {"starts": 5, "forms": 1}, "r²SCAN": {"forms": 1}}, "forms": [{"form": "A", "Ag": {"neighbours_A": {"Cu": [2.59, 2.59, 2.59, 2.59, 2.59, 2.59, 2.59, 2.59, 2.59, 2.59, 2.59, 2.59]}, "next_atom_beyond_those_A": 3.57, "Voronoi_volume_A3": 12.3, "from_the_nearest_Cu_site_A": 0.0, "Bader_charge_e": -0.17}, "over_the_lowest_form_eV": {"r²SCAN": 0.0}}], "lowest_form_over_the_lowest_state_of_Ag_here_eV": {"r²SCAN": 0.0, "PBEsol": 0.0, "RPBE": 0.0}}, {"defect": "Ag in place of Cu, with one Cu vacancy", "searched": {"PET-MAD": {"starts": 20, "forms": 6, "paths": 13}, "r²SCAN": {"forms": 2, "paths": 2, "further_tops_looked_at": 1}}, "forms": [{"form": "A", "Ag": {"neighbours_A": {"Cu": [2.55, 2.55, 2.55, 2.55, 2.59, 2.59, 2.63, 2.64, 2.64, 2.64, 2.69]}, "next_atom_beyond_those_A": 3.43, "Voronoi_volume_A3": 13.5, "from_the_nearest_Cu_site_A": 0.14, "Bader_charge_e": -0.15}, "emptiest_Cu_site_before_it_was_emptied": {"neighbours_A": {"Cu": [2.53, 2.53, 2.53, 2.53, 2.53, 2.53, 2.53, 2.53, 2.53, 2.53, 2.53, 2.53]}, "next_atom_beyond_those_A": 3.58, "Voronoi_volume_A3": 11.4}, "nearest_atom_to_that_site_now_A": 2.38, "Ag_to_that_A": 2.38, "over_the_lowest_form_eV": {"r²SCAN": 0.0}}, {"form": "B", "Ag": {"neighbours_A": {"Cu": [2.58, 2.59, 2.59, 2.59, 2.59, 2.59, 2.6, 2.6, 2.6, 2.6, 2.6, 2.6]}, "next_atom_beyond_those_A": 3.56, "Voronoi_volume_A3": 12.3, "from_the_nearest_Cu_site_A": 0.02, "Bader_charge_e": -0.17}, "emptiest_Cu_site_before_it_was_emptied": {"neighbours_A": {"Cu": [2.53, 2.53, 2.53, 2.53, 2.53, 2.53, 2.53, 2.53, 2.53, 2.53, 2.53, 2.53]}, "next_atom_beyond_those_A": 3.58, "Voronoi_volume_A3": 11.4}, "nearest_atom_to_that_site_now_A": 2.45, "Ag_to_that_A": 4.36, "over_the_lowest_form_eV": {"r²SCAN": 0.15}}], "lowest_form_over_the_lowest_state_of_Ag_here_eV": {"r²SCAN": 1.0, "PBEsol": 1.11, "RPBE": 0.87}, "main_hops": [{"hop": 1, "between_forms": ["A", "A"], "atoms_that_move_A": [["Ag", 2.24]], "Ag_at_the_top": {"neighbours_A": {"Cu": [2.44, 2.44, 2.44, 2.44, 2.77, 2.77, 2.77, 2.77]}, "next_atom_beyond_those_A": 3.3, "Voronoi_volume_A3": 15.3, "Bader_charge_e": -0.05}, "top_over_its_two_ends_eV": {"r²SCAN": [0.63, 0.63]}, "top_over_the_lowest_form_eV": {"r²SCAN": 0.63}}, {"hop": 2, "between_forms": ["A", "B"], "atoms_that_move_A": [["Cu", 2.43]], "Cu_at_the_top": {"neighbours_A": {"Cu": [2.34, 2.34, 2.34, 2.34]}, "next_atom_beyond_those_A": 2.72, "Voronoi_volume_A3": 14.4, "Bader_charge_e": 0.08}, "top_over_its_two_ends_eV": {"r²SCAN": [0.8, 0.65]}, "top_over_the_lowest_form_eV": {"r²SCAN": 0.8}}], "lowest_route_in_any_direction": {"hops_in_a_repeat": 7, "repeat_A": 2.53, "highest_hop": 2, "migration_barrier_eV": {"r²SCAN": 0.8, "PBEsol": 0.81, "RPBE": 0.69}}}, {"defect": "Ag as an interstitial, or on a site beside an interstitial Cu atom", "not_calculated": "The learned potential put this defect's forms, and any routes that it found, over 1 eV above another's."}], "at_the_boundary": [{"defect": "Ag on a site", "searched": {"PET-MAD": {"starts": 42, "forms": 26}, "r²SCAN": {"forms": 1}}, "forms": [{"form": "A", "Ag": {"height_A": 1.06, "neighbours_A": {"Cu": [2.58, 2.58, 2.6, 2.6, 2.67, 2.67, 2.67, 2.67, 2.81, 2.82, 2.83, 2.84, 2.92, 3.15]}, "next_atom_beyond_those_A": 3.84, "Voronoi_volume_A3": 13.6, "from_the_nearest_Cu_site_A": 0.11, "Bader_charge_e": -0.14}, "over_the_lowest_form_eV": {"r²SCAN": 0.0}}], "lowest_form_over_the_lowest_state_of_Ag_here_eV": {"r²SCAN": 0.0, "PBEsol": 0.0, "RPBE": 0.0}}, {"defect": "Ag in place of Cu, with one Cu vacancy", "searched": {"PET-MAD": {"starts": 292, "forms": 332, "paths": 653}, "r²SCAN": {"forms": 29, "paths": 20, "further_tops_looked_at": 14}}, "forms": [{"form": "A", "Ag": {"height_A": 0.94, "neighbours_A": {"Cu": [2.52, 2.53, 2.63, 2.67, 2.72, 2.74, 2.77, 2.78, 2.82, 2.82, 2.85, 2.86, 2.9]}, "next_atom_beyond_those_A": 3.66, "Voronoi_volume_A3": 14.6, "from_the_nearest_Cu_site_A": 0.28, "Bader_charge_e": -0.1}, "emptiest_Cu_site_before_it_was_emptied": {"height_A": 0.35, "neighbours_A": {"Cu": [2.41, 2.41, 2.42, 2.42, 2.47, 2.47, 2.52, 2.53, 2.53, 2.53]}, "next_atom_beyond_those_A": 3.04, "Voronoi_volume_A3": 11.6}, "nearest_atom_to_that_site_now_A": 2.19, "Ag_to_that_A": 2.19, "over_the_lowest_form_eV": {"r²SCAN": 0.0}}, {"form": "B", "Ag": {"height_A": 0.78, "neighbours_A": {"Cu": [2.49, 2.51, 2.56, 2.65, 2.68, 2.68, 2.75, 2.76, 2.77, 2.78, 2.85, 2.87]}, "next_atom_beyond_those_A": 3.46, "Voronoi_volume_A3": 14.3, "from_the_nearest_Cu_site_A": 0.48, "Bader_charge_e": -0.1}, "emptiest_Cu_site_before_it_was_emptied": {"height_A": 0.35, "neighbours_A": {"Cu": [2.41, 2.41, 2.42, 2.42, 2.47, 2.47, 2.52, 2.53, 2.53, 2.53]}, "next_atom_beyond_those_A": 3.04, "Voronoi_volume_A3": 11.6}, "nearest_atom_to_that_site_now_A": 2.01, "Ag_to_that_A": 2.01, "host_atoms_well_off_their_sites": 3, "over_the_lowest_form_eV": {"r²SCAN": 0.02}}, {"form": "C", "Ag": {"height_A": 1.02, "neighbours_A": {"Cu": [2.52, 2.52, 2.57, 2.64, 2.7, 2.7, 2.73, 2.75, 2.77, 2.81, 2.85, 2.88]}, "next_atom_beyond_those_A": 3.43, "Voronoi_volume_A3": 14.4, "from_the_nearest_Cu_site_A": 0.25, "Bader_charge_e": -0.09}, "emptiest_Cu_site_before_it_was_emptied": {"height_A": 0.37, "neighbours_A": {"Cu": [2.41, 2.41, 2.42, 2.42, 2.45, 2.46, 2.46, 2.52, 2.52, 2.53, 2.53]}, "next_atom_beyond_those_A": 3.28, "Voronoi_volume_A3": 11.0}, "nearest_atom_to_that_site_now_A": 2.23, "Ag_to_that_A": 2.23, "over_the_lowest_form_eV": {"r²SCAN": 0.05}}, {"form": "D", "Ag": {"height_A": 2.69, "neighbours_A": {"Cu": [2.44, 2.55, 2.56, 2.59, 2.59, 2.63, 2.67, 2.68, 2.68, 2.69]}, "next_atom_beyond_those_A": 3.3, "Voronoi_volume_A3": 14.3, "from_the_nearest_Cu_site_A": 0.23, "Bader_charge_e": -0.11}, "emptiest_Cu_site_before_it_was_emptied": {"height_A": 2.35, "neighbours_A": {"Cu": [2.41, 2.41, 2.43, 2.43, 2.44, 2.46, 2.46, 2.47, 2.53, 2.53, 2.76]}, "next_atom_beyond_those_A": 3.29, "Voronoi_volume_A3": 11.2}, "nearest_atom_to_that_site_now_A": 2.22, "Ag_to_that_A": 2.22, "over_the_lowest_form_eV": {"r²SCAN": 0.22}}, {"form": "E", "Ag": {"height_A": 1.1, "neighbours_A": {"Cu": [2.49, 2.5, 2.59, 2.6, 2.71, 2.73, 2.76, 2.81, 2.84, 2.85, 2.88, 2.89, 3.21]}, "next_atom_beyond_those_A": 3.61, "Voronoi_volume_A3": 14.8, "from_the_nearest_Cu_site_A": 0.21, "Bader_charge_e": -0.08}, "emptiest_Cu_site_before_it_was_emptied": {"height_A": 1.18, "neighbours_A": {"Cu": [2.43, 2.46, 2.46, 2.53, 2.53, 2.57, 2.57, 2.66, 2.66, 2.76, 2.82, 2.82, 2.94]}, "next_atom_beyond_those_A": 3.51, "Voronoi_volume_A3": 12.3}, "nearest_atom_to_that_site_now_A": 2.27, "Ag_to_that_A": 2.34, "over_the_lowest_form_eV": {"r²SCAN": 0.3}}, {"form": "F", "Ag": {"height_A": 2.37, "neighbours_A": {"Cu": [2.44, 2.46, 2.48, 2.5, 2.53, 2.54, 2.56, 2.57, 2.69, 2.87]}, "next_atom_beyond_those_A": 3.26, "Voronoi_volume_A3": 13.2, "from_the_nearest_Cu_site_A": 0.18, "Bader_charge_e": -0.16}, "emptiest_Cu_site_before_it_was_emptied": {"height_A": 2.35, "neighbours_A": {"Cu": [2.41, 2.41, 2.43, 2.43, 2.44, 2.46, 2.46, 2.47, 2.53, 2.53, 2.76]}, "next_atom_beyond_those_A": 3.29, "Voronoi_volume_A3": 11.2}, "nearest_atom_to_that_site_now_A": 2.31, "Ag_to_that_A": 2.36, "over_the_lowest_form_eV": {"r²SCAN": 0.62}}], "lowest_form_over_the_lowest_state_of_Ag_here_eV": {"r²SCAN": 0.7, "PBEsol": 0.79, "RPBE": 0.62}, "main_hops": [{"hop": 1, "between_forms": ["E", "one that isn't listed"], "atoms_that_move_A": [["Cu", 2.05]], "Cu_at_the_top": {"height_A": 0.72, "neighbours_A": {"Cu": [2.43, 2.45, 2.49, 2.51, 2.64, 2.69, 2.76, 2.91], "Ag": [2.75]}, "next_atom_beyond_those_A": 3.18, "Voronoi_volume_A3": 15.1, "Bader_charge_e": 0.09}, "top_over_the_lowest_form_eV": {"r²SCAN": 0.55}}, {"hop": 2, "between_forms": ["E", "E"], "atoms_that_move_A": [["Ag", 2.15]], "Ag_at_the_top": {"height_A": 0.97, "neighbours_A": {"Cu": [2.4, 2.51, 2.6, 2.62, 2.63, 2.66]}, "next_atom_beyond_those_A": 3.03, "Voronoi_volume_A3": 16.5, "Bader_charge_e": -0.01}, "top_over_its_two_ends_eV": {"r²SCAN": [0.33, 0.33]}, "top_over_the_lowest_form_eV": {"r²SCAN": 0.63}}, {"hop": 3, "between_forms": ["one that isn't listed", "one that isn't listed"], "atoms_that_move_A": [["Cu", 2.38]], "Cu_at_the_top": {"height_A": 3.18, "neighbours_A": {"Cu": [2.3, 2.34, 2.45, 2.47, 2.47, 2.53], "Ag": [2.74]}, "next_atom_beyond_those_A": 3.18, "Voronoi_volume_A3": 14.3, "Bader_charge_e": 0.07}, "top_over_the_lowest_form_eV": {"r²SCAN": 1.19}}, {"hop": 4, "between_forms": ["one that isn't listed", "one that isn't listed"], "atoms_that_move_A": [["Cu", 2.23]], "Cu_at_the_top": {"height_A": 1.25, "neighbours_A": {"Cu": [2.37, 2.38, 2.44, 2.47, 2.52, 2.73, 2.91]}, "next_atom_beyond_those_A": 3.0, "Voronoi_volume_A3": 14.8, "Bader_charge_e": 0.1}, "top_over_the_lowest_form_eV": {"r²SCAN": 1.2}}, {"hop": 5, "between_forms": ["F", "one that isn't listed"], "atoms_that_move_A": [["Cu", 2.17]], "Cu_at_the_top": {"height_A": 2.78, "neighbours_A": {"Cu": [2.31, 2.34, 2.45, 2.48, 2.51, 2.69, 2.89]}, "next_atom_beyond_those_A": 2.98, "Voronoi_volume_A3": 14.3, "Bader_charge_e": 0.1}, "top_over_the_lowest_form_eV": {"r²SCAN": 1.2}}, {"hop": 6, "between_forms": ["F", "D"], "atoms_that_move_A": [["Cu", 2.55], ["Cu", 2.45], ["Cu", 2.26], ["Ag", 2.17]], "Ag_at_the_top": {"height_A": 2.43, "neighbours_A": {"Cu": [2.44, 2.46, 2.47, 2.51, 2.53, 2.54, 2.54, 2.57, 2.65, 2.81, 2.89]}, "next_atom_beyond_those_A": 3.21, "Voronoi_volume_A3": 12.5, "Bader_charge_e": -0.2}, "top_over_its_two_ends_eV": {"r²SCAN": [0.63, 1.03]}, "top_over_the_lowest_form_eV": {"r²SCAN": 1.24}}], "lowest_route_along_[1-10]": {"hops_in_a_repeat": 5, "repeat_A": {"[1-10]": 2.53, "[11-2]": 0.0}, "highest_hop": 2, "migration_barrier_eV": {"r²SCAN": 0.63, "PBEsol": 0.71, "RPBE": 0.53}}, "lowest_route_along_[11-2]": {"highest_hop": 6, "migration_barrier_eV": {"r²SCAN": 1.24, "PBEsol": 1.25, "RPBE": 1.06}}}, {"defect": "Ag as an interstitial, or on a site beside an interstitial Cu atom", "searched": {"PET-MAD": {"starts": 278, "forms": 126, "paths": 2047}, "r²SCAN": {"forms": 15, "paths": 9, "further_tops_looked_at": 4}}, "forms": [{"form": "A", "Ag": {"height_A": 1.06, "neighbours_A": {"Cu": [2.57, 2.61, 2.64, 2.66, 2.66, 2.67, 2.69, 2.73, 2.81, 2.86, 2.9, 2.94, 2.97, 3.14, 3.15]}, "next_atom_beyond_those_A": 3.87, "Voronoi_volume_A3": 14.1, "from_the_nearest_Cu_site_A": 0.08, "Bader_charge_e": -0.1}, "Cu_atom_farthest_off_a_site": {"height_A": 0.04, "neighbours_A": {"Cu": [2.16, 2.26, 2.28, 2.39, 2.43, 2.49, 2.52, 2.61, 2.69], "Ag": [2.81]}, "next_atom_beyond_those_A": 3.12, "Voronoi_volume_A3": 11.0, "from_the_nearest_Cu_site_A": 1.22}, "Ag_to_that_A": 2.81, "host_atoms_well_off_their_sites": 2, "over_the_lowest_form_eV": {"r²SCAN": 0.0}}, {"form": "B", "Ag": {"height_A": 1.01, "neighbours_A": {"Cu": [2.58, 2.58, 2.62, 2.64, 2.66, 2.67, 2.69, 2.7, 2.84, 2.88, 2.95, 2.98, 2.98, 3.1, 3.11]}, "next_atom_beyond_those_A": 3.92, "Voronoi_volume_A3": 14.1, "from_the_nearest_Cu_site_A": 0.34, "Bader_charge_e": -0.09}, "Cu_atom_farthest_off_a_site": {"height_A": 0.03, "neighbours_A": {"Cu": [2.16, 2.27, 2.27, 2.39, 2.43, 2.45, 2.61, 2.67, 2.69], "Ag": [2.7]}, "next_atom_beyond_those_A": 3.12, "Voronoi_volume_A3": 11.1, "from_the_nearest_Cu_site_A": 1.34}, "Ag_to_that_A": 2.7, "host_atoms_well_off_their_sites": 5, "over_the_lowest_form_eV": {"r²SCAN": 0.2}}, {"form": "C", "Ag": {"height_A": 0.31, "neighbours_A": {"Cu": [2.5, 2.52, 2.53, 2.54, 2.56, 2.56, 2.56, 2.56, 2.6, 2.67, 2.68]}, "next_atom_beyond_those_A": 3.08, "Voronoi_volume_A3": 12.5, "from_the_nearest_Cu_site_A": 0.23, "Bader_charge_e": -0.17}, "Cu_atom_farthest_off_a_site": {"height_A": 0.05, "neighbours_A": {"Cu": [2.17, 2.24, 2.33, 2.38, 2.41, 2.44, 2.52, 2.61, 2.62]}, "next_atom_beyond_those_A": 3.08, "Voronoi_volume_A3": 11.1, "from_the_nearest_Cu_site_A": 1.28}, "Ag_to_that_A": 3.08, "host_atoms_well_off_their_sites": 2, "over_the_lowest_form_eV": {"r²SCAN": 0.67}}], "lowest_form_over_the_lowest_state_of_Ag_here_eV": {"r²SCAN": 1.05, "PBEsol": 1.11, "RPBE": 0.93}, "main_hops": [{"hop": 1, "between_forms": ["B", "B"], "atoms_that_move_A": [["Ag", 2.57], ["Cu", 2.56], ["Cu", 2.56], ["Cu", 2.51], ["Cu", 2.44], ["Cu", 2.44]], "Ag_at_the_top": {"height_A": 1.28, "neighbours_A": {"Cu": [2.42, 2.44, 2.47, 2.48, 2.53, 2.78, 2.79, 2.8, 2.96, 2.97]}, "next_atom_beyond_those_A": 3.26, "Voronoi_volume_A3": 14.2, "Bader_charge_e": -0.06}, "top_over_its_two_ends_eV": {"r²SCAN": [0.79, 0.79]}, "top_over_the_lowest_form_eV": {"r²SCAN": 0.99}}, {"hop": 2, "between_forms": ["one that isn't listed", "one that isn't listed"], "atoms_that_move_A": [["Cu", 2.51], ["Cu", 2.43], ["Ag", 2.15], ["Cu", 1.24], ["Cu", 1.24]], "Ag_at_the_top": {"height_A": 1.11, "neighbours_A": {"Cu": [2.38, 2.42, 2.52, 2.53, 2.55, 2.57, 2.61, 2.8, 2.82]}, "next_atom_beyond_those_A": 3.2, "Voronoi_volume_A3": 13.7, "Bader_charge_e": -0.11}, "top_over_the_lowest_form_eV": {"r²SCAN": 1.91}}, {"hop": 3, "between_forms": ["C", "B"], "atoms_that_move_A": [["Cu", 2.9], ["Cu", 2.58], ["Ag", 2.51], ["Cu", 1.26], ["Cu", 1.22], ["Cu", 1.19], ["Cu", 1.13]], "Ag_at_the_top": {"height_A": 0.68, "neighbours_A": {"Cu": [2.49, 2.57, 2.57, 2.64, 2.65, 2.65, 2.7, 2.72, 2.75, 2.8, 2.83, 3.01]}, "next_atom_beyond_those_A": 3.24, "Voronoi_volume_A3": 14.1, "Bader_charge_e": -0.1}, "top_over_its_two_ends_eV": {"r²SCAN": [1.26, 1.73]}, "top_over_the_lowest_form_eV": {"r²SCAN": 1.93}}, {"hop": 4, "between_forms": ["one that isn't listed", "one that isn't listed"], "atoms_that_move_A": [["Cu", 2.63], ["Ag", 2.43], ["Cu", 2.35], ["Cu", 0.93], ["Cu", 0.85]], "Ag_at_the_top": {"height_A": 0.37, "neighbours_A": {"Cu": [2.41, 2.48, 2.49, 2.51, 2.55, 2.67, 2.75, 2.86, 2.93, 2.98]}, "next_atom_beyond_those_A": 3.07, "Voronoi_volume_A3": 13.8, "Bader_charge_e": -0.07}, "top_over_the_lowest_form_eV": {"r²SCAN": 1.95}}], "lowest_route_along_[1-10]": {"hops_in_a_repeat": 4, "repeat_A": {"[1-10]": 2.53, "[11-2]": 0.0}, "highest_hop": 1, "migration_barrier_eV": {"r²SCAN": 0.99, "PBEsol": 1.06, "RPBE": 0.87}}, "lowest_route_along_[11-2]": {"hops_in_a_repeat": 18, "repeat_A": {"[1-10]": 0.0, "[11-2]": 13.14}, "highest_hop": 4, "migration_barrier_eV": {"r²SCAN": 1.95, "PBEsol": 2.05, "RPBE": 1.69}}}], "result": {"in the perfect crystal": {"carried_in_r²SCAN_by": "Ag in place of Cu, with one Cu vacancy", "activation_energy_eV": {"r²SCAN": 1.8, "PBEsol": 1.92, "RPBE": 1.56}}, "along [1-10]": {"carried_in_r²SCAN_by": "Ag in place of Cu, with one Cu vacancy", "activation_energy_eV": {"r²SCAN": 1.33, "PBEsol": 1.5, "RPBE": 1.15}}, "along [11-2]": {"carried_in_r²SCAN_by": "Ag in place of Cu, with one Cu vacancy", "activation_energy_eV": {"r²SCAN": 1.95, "PBEsol": 2.04, "RPBE": 1.67}}, "segregation_energy_eV_negative_if_bound": {"r²SCAN": -0.44, "PBEsol": -0.43, "RPBE": -0.37}, "easiest_top_over_the_lowest_state_in_the_perfect_crystal_eV": {"r²SCAN": 0.89, "PBEsol": 1.07, "RPBE": 0.78}, "easiest_direction_less_the_perfect_crystal_eV": {"r²SCAN": -0.47, "PBEsol": -0.42, "RPBE": -0.41}, "agreement": "The methods agree on the sign. In r²SCAN, PBEsol and RPBE the activation energy is lower along the boundary. They span 0.06 eV, or 13% of the largest.", "with_the_segregation_energy_counted": {"about": "That difference plus the segregation energy is the change in the activation energy of the flux of Ag, while it's dilute and in equilibrium with the perfect crystal. A strongly bound one soon fills its sites, and then gains less.", "easiest_direction_less_the_perfect_crystal_eV": {"r²SCAN": -0.91, "PBEsol": -0.85, "RPBE": -0.78}, "agreement": "The methods agree on the sign. In r²SCAN, PBEsol and RPBE that flux has a lower activation energy along the boundary. They span 0.13 eV, or 14% of the largest."}, "log10_rates": {"about": "The common logarithm of (kT/h) exp(−E/kT), per second, with that activation energy as E. The prefactor is assumed, and entropies and correlation are left out, so it may be off by a few powers of ten.", "at_100_C": {"easiest direction": {"r²SCAN": -5.1, "PBEsol": -7.4, "RPBE": -2.6, "spread": 4.8}, "perfect crystal": {"r²SCAN": -11.4, "PBEsol": -13.0, "RPBE": -8.2, "spread": 4.8}}, "at_400_C": {"easiest direction": {"r²SCAN": 3.2, "PBEsol": 1.9, "RPBE": 4.5, "spread": 2.6}, "perfect crystal": {"r²SCAN": -0.3, "PBEsol": -1.2, "RPBE": 1.5, "spread": 2.7}}}}, "structures": {"of": "Ag in place of Cu, with one Cu vacancy, at the boundary, relaxed in r²SCAN", "cell_A": [[7.5851, 0.0, 0.0], [0.0, 13.1378, 0.0], [0.0, 6.1468, 25.0538]], "boundary_at_z_A": 12.53, "symbols": "Cu Cu Cu Cu Cu Cu Cu Cu Cu Cu Cu Cu Cu Cu Cu Cu Cu Cu Cu Cu Cu Cu Cu Cu Cu Cu Cu Cu Cu Cu Cu Cu Cu Cu Cu Cu Cu Cu Cu Cu Cu Cu Cu Cu Cu Cu Cu Cu Cu Cu Cu Cu Cu Cu Cu Cu Cu Cu Cu Cu Cu Cu Cu Cu Cu Cu Cu Cu Cu Cu Cu Cu Cu Cu Cu Cu Cu Cu Cu Cu Cu Cu Cu Cu Cu Cu Cu Cu Cu Cu Cu Cu Cu Cu Cu Cu Cu Cu Cu Cu Cu Cu Cu Cu Cu Cu Cu Cu Cu Cu Cu Cu Cu Cu Cu Cu Cu Cu Cu Cu Cu Cu Cu Cu Cu Cu Cu Cu Cu Cu Cu Cu Cu Cu Cu Cu Cu Cu Cu Cu Cu Cu Cu Cu Cu Cu Cu Cu Cu Cu Cu Cu Cu Cu Cu Cu Cu Cu Cu Cu Cu Cu Cu Cu Cu Cu Cu Cu Cu Cu Cu Cu Cu Cu Cu Cu Cu Cu Cu Cu Cu Cu Cu Cu Cu Cu Cu Cu Cu Cu Cu Cu Cu Cu Cu Cu Cu Cu Cu Cu Cu Cu Cu Cu Cu Cu Cu Cu Cu Cu Cu Cu Cu Cu Ag", "lowest_form_A": [[1.9, 10.55, 0.31], [0.63, 3.9, 0.61], [0.63, 8.4, 0.72], [0.63, 12.74, 0.75], [1.9, 6.12, 0.78], [1.9, 1.79, 0.84], [0.63, 15.67, 23.06], [1.9, 9.43, 23.23], [0.63, 18.06, 23.55], [0.63, 11.55, 23.76], [1.9, 13.73, 23.87], [0.63, 7.41, 23.9], [4.42, 10.55, 0.31], [3.16, 3.9, 0.61], [3.16, 8.4, 0.72], [3.16, 12.74, 0.75], [4.42, 6.12, 0.78], [4.42, 1.79, 0.84], [3.16, 15.67, 23.06], [4.42, 9.43, 23.23], [3.16, 18.06, 23.55], [3.16, 11.55, 23.76], [4.42, 13.73, 23.87], [3.16, 7.41, 23.9], [6.95, 10.55, 0.31], [5.69, 3.9, 0.61], [5.69, 8.4, 0.72], [5.69, 12.74, 0.75], [6.95, 6.12, 0.78], [6.95, 1.79, 0.84], [5.69, 15.67, 23.06], [6.95, 9.43, 23.23], [5.69, 18.06, 23.55], [5.69, 11.55, 23.76], [6.95, 13.73, 23.87], [5.69, 7.41, 23.9], [0.63, 9.9, 2.63], [1.9, 12.03, 2.74], [1.9, 7.66, 2.76], [1.9, 3.29, 2.79], [0.63, 5.44, 2.81], [0.63, 1.08, 2.84], [1.9, 9.15, 4.75], [0.63, 11.31, 4.79], [0.63, 6.94, 4.82], [1.9, 13.5, 4.85], [0.63, 2.56, 4.87], [1.9, 4.74, 4.88], [0.63, 8.41, 6.84], [1.9, 10.59, 6.86], [0.63, 12.78, 6.88], [1.9, 6.21, 6.9], [1.9, 1.84, 6.93], [0.63, 4.0, 6.97], [1.89, 12.06, 8.91], [1.9, 7.7, 8.91], [0.63, 9.86, 8.93], [0.64, 5.48, 8.96], [0.64, 14.26, 8.96], [1.9, 3.26, 9.09], [0.65, 11.36, 10.95], [0.64, 7.02, 10.94], [1.9, 13.52, 10.97], [1.91, 4.74, 11.01], [1.9, 9.21, 11.05], [0.64, 15.73, 11.4], [0.65, 5.58, 12.91], [1.94, 7.75, 13.01], [1.9, 14.33, 13.2], [1.91, 3.59, 13.67], [0.65, 12.7, 14.63], [1.91, 6.14, 14.89], [0.64, 15.11, 15.24], [1.96, 8.54, 15.34], [1.9, 10.92, 15.86], [0.64, 4.32, 15.91], [1.89, 13.41, 16.67], [0.65, 6.9, 16.84], [0.65, 9.29, 17.38], [1.9, 15.82, 17.33], [0.62, 11.67, 17.93], [1.91, 5.11, 17.98], [0.63, 14.16, 18.74], [1.91, 7.62, 18.89], [0.64, 16.58, 19.39], [1.9, 10.0, 19.44], [1.89, 12.41, 19.95], [0.64, 5.83, 20.05], [1.9, 14.95, 20.82], [0.64, 8.38, 21.03], [0.63, 10.78, 21.46], [1.9, 17.27, 21.5], [0.63, 13.18, 21.9], [1.9, 6.52, 22.04], [3.16, 9.9, 2.63], [4.42, 12.03, 2.74], [4.42, 7.66, 2.76], [4.42, 3.29, 2.79], [3.16, 5.44, 2.81], [3.16, 1.08, 2.84], [4.42, 9.15, 4.75], [3.16, 11.31, 4.79], [3.16, 6.94, 4.82], [4.42, 13.5, 4.85], [3.16, 2.56, 4.87], [4.43, 4.74, 4.89], [3.16, 8.41, 6.84], [4.42, 10.59, 6.85], [3.16, 12.78, 6.88], [4.43, 6.21, 6.9], [4.42, 1.83, 6.93], [3.16, 4.0, 6.97], [4.41, 12.06, 8.9], [4.43, 7.7, 8.91], [3.16, 9.86, 8.94], [3.17, 5.48, 8.96], [3.16, 14.26, 8.97], [4.42, 3.25, 9.1], [3.1, 11.34, 10.95], [3.18, 7.01, 10.94], [4.42, 13.53, 10.96], [4.44, 4.74, 11.01], [4.42, 9.25, 11.12], [3.16, 15.72, 11.39], [4.41, 11.9, 12.84], [3.18, 5.57, 12.92], [4.46, 7.75, 13.02], [4.42, 14.36, 13.21], [3.27, 9.9, 13.57], [4.44, 3.61, 13.69], [3.1, 12.68, 14.64], [4.44, 6.13, 14.89], [3.16, 15.1, 15.23], [4.48, 8.53, 15.34], [4.42, 10.92, 15.78], [3.17, 4.31, 15.9], [4.4, 13.42, 16.68], [3.18, 6.9, 16.84], [3.19, 9.29, 17.38], [4.43, 15.83, 17.34], [3.16, 11.67, 17.93], [4.43, 5.11, 17.99], [3.16, 14.16, 18.74], [4.44, 7.62, 18.89], [3.16, 16.58, 19.39], [4.43, 10.0, 19.44], [4.42, 12.41, 19.95], [3.17, 5.83, 20.04], [4.43, 14.95, 20.81], [3.17, 8.38, 21.03], [3.16, 10.78, 21.46], [4.43, 17.27, 21.5], [3.16, 13.18, 21.9], [4.43, 6.52, 22.04], [5.69, 9.9, 2.63], [6.95, 12.03, 2.74], [6.95, 7.66, 2.76], [6.95, 3.29, 2.79], [5.69, 5.44, 2.81], [5.69, 1.08, 2.84], [6.96, 9.15, 4.75], [5.69, 11.31, 4.79], [5.69, 6.93, 4.82], [6.95, 13.5, 4.85], [5.69, 2.56, 4.87], [6.95, 4.74, 4.89], [5.69, 8.41, 6.83], [6.96, 10.59, 6.85], [5.69, 12.78, 6.88], [6.95, 6.21, 6.9], [6.95, 1.83, 6.93], [5.69, 4.0, 6.97], [6.96, 12.06, 8.9], [6.96, 7.7, 8.91], [5.69, 9.85, 8.91], [5.7, 5.48, 8.96], [5.68, 14.26, 8.96], [6.95, 3.25, 9.1], [5.67, 11.34, 10.86], [5.7, 7.03, 10.94], [6.96, 13.57, 10.94], [6.97, 4.74, 11.02], [6.95, 9.23, 11.07], [5.69, 15.73, 11.39], [6.86, 12.03, 12.8], [5.7, 5.58, 12.91], [6.98, 7.76, 13.01], [6.96, 14.42, 13.21], [5.71, 9.92, 13.56], [6.97, 3.64, 13.72], [5.67, 12.75, 14.72], [6.97, 6.14, 14.88], [5.69, 15.15, 15.25], [6.99, 8.54, 15.33], [6.95, 10.94, 15.82], [5.7, 4.34, 15.93], [6.96, 13.43, 16.68], [5.71, 6.9, 16.84], [5.71, 9.3, 17.37], [6.96, 15.83, 17.34], [5.68, 11.68, 17.91], [6.97, 5.12, 17.99], [5.69, 14.16, 18.73], [6.97, 7.63, 18.89], [5.69, 16.58, 19.39], [6.96, 10.0, 19.44], [6.95, 12.41, 19.95], [5.7, 5.83, 20.05], [6.95, 14.95, 20.81], [5.7, 8.38, 21.03], [5.69, 10.78, 21.46], [6.96, 17.27, 21.5], [5.69, 13.18, 21.9], [6.96, 6.52, 22.04], [0.75, 10.1, 13.47]], "top_of_the_easiest_route_A": [[1.9, 10.55, 0.31], [0.63, 3.9, 0.61], [0.63, 8.4, 0.72], [0.63, 12.74, 0.75], [1.9, 6.12, 0.78], [1.9, 1.79, 0.84], [0.63, 15.67, 23.06], [1.9, 9.43, 23.23], [0.63, 18.06, 23.55], [0.63, 11.55, 23.76], [1.9, 13.73, 23.87], [0.63, 7.41, 23.9], [4.42, 10.55, 0.31], [3.16, 3.9, 0.61], [3.16, 8.4, 0.72], [3.16, 12.74, 0.75], [4.42, 6.12, 0.78], [4.42, 1.79, 0.84], [3.16, 15.67, 23.06], [4.42, 9.43, 23.23], [3.16, 18.06, 23.55], [3.16, 11.55, 23.76], [4.42, 13.73, 23.87], [3.16, 7.41, 23.9], [6.95, 10.55, 0.31], [5.69, 3.9, 0.61], [5.69, 8.4, 0.72], [5.69, 12.74, 0.75], [6.95, 6.12, 0.78], [6.95, 1.79, 0.84], [5.69, 15.67, 23.06], [6.95, 9.43, 23.23], [5.69, 18.06, 23.55], [5.69, 11.55, 23.76], [6.95, 13.73, 23.87], [5.69, 7.41, 23.9], [0.63, 9.9, 2.62], [1.9, 12.02, 2.74], [1.9, 7.66, 2.76], [1.9, 3.29, 2.79], [0.63, 5.44, 2.8], [0.63, 1.08, 2.84], [1.9, 9.14, 4.74], [0.64, 11.31, 4.78], [0.64, 6.93, 4.82], [1.9, 13.5, 4.84], [0.64, 2.56, 4.86], [1.9, 4.73, 4.87], [0.63, 8.41, 6.82], [1.9, 10.58, 6.84], [0.64, 12.78, 6.87], [1.9, 6.2, 6.88], [1.9, 1.82, 6.92], [0.63, 4.0, 6.95], [1.9, 12.05, 8.88], [1.88, 7.7, 8.88], [0.63, 9.85, 8.92], [0.64, 5.47, 8.96], [0.64, 14.25, 8.97], [1.9, 3.25, 9.04], [0.63, 11.34, 10.89], [0.66, 6.99, 10.96], [1.89, 13.5, 10.98], [1.93, 4.72, 10.98], [1.9, 9.25, 11.09], [0.64, 15.71, 11.35], [1.9, 11.88, 12.88], [0.69, 5.46, 12.92], [1.85, 7.8, 13.02], [1.9, 14.41, 13.22], [0.63, 9.88, 13.56], [0.64, 12.77, 14.73], [1.93, 6.11, 14.86], [0.64, 15.15, 15.28], [1.91, 8.52, 15.33], [1.9, 10.91, 15.76], [0.64, 4.34, 15.96], [1.89, 13.41, 16.75], [0.64, 6.88, 16.82], [0.64, 9.28, 17.35], [1.88, 15.83, 17.39], [0.63, 11.64, 17.91], [1.89, 5.12, 18.04], [0.63, 14.16, 18.78], [1.9, 7.62, 18.88], [0.63, 16.58, 19.43], [1.9, 9.99, 19.42], [1.9, 12.39, 19.94], [0.63, 5.85, 20.07], [1.9, 14.95, 20.84], [0.63, 8.38, 21.02], [0.63, 10.76, 21.46], [1.9, 17.28, 21.51], [0.64, 13.16, 21.9], [1.9, 6.53, 22.05], [3.16, 9.89, 2.62], [4.43, 12.02, 2.74], [4.43, 7.66, 2.76], [4.43, 3.29, 2.79], [3.16, 5.44, 2.8], [3.16, 1.08, 2.83], [4.43, 9.14, 4.74], [3.16, 11.31, 4.78], [3.16, 6.93, 4.81], [4.43, 13.5, 4.84], [3.16, 2.55, 4.86], [4.43, 4.73, 4.87], [3.16, 8.4, 6.82], [4.43, 10.58, 6.84], [3.16, 12.77, 6.86], [4.43, 6.2, 6.88], [4.43, 1.82, 6.92], [3.16, 4.0, 6.94], [4.43, 12.05, 8.88], [4.45, 7.7, 8.88], [3.17, 9.84, 8.92], [3.17, 5.49, 8.93], [3.17, 14.23, 8.95], [4.44, 3.25, 9.04], [3.17, 11.34, 10.89], [3.17, 7.11, 10.85], [4.45, 13.5, 10.98], [4.41, 4.72, 10.98], [4.45, 9.25, 11.09], [3.17, 15.62, 11.13], [4.44, 11.88, 12.88], [3.17, 5.85, 12.79], [4.49, 7.8, 13.02], [4.44, 14.42, 13.22], [3.17, 9.88, 13.56], [3.17, 12.76, 14.72], [4.4, 6.11, 14.86], [3.16, 15.06, 15.41], [4.43, 8.52, 15.33], [4.43, 10.91, 15.76], [3.17, 4.34, 16.04], [4.45, 13.41, 16.75], [3.17, 6.88, 16.84], [3.17, 9.28, 17.36], [4.45, 15.83, 17.39], [3.16, 11.64, 17.91], [4.44, 5.12, 18.04], [3.16, 14.16, 18.77], [4.43, 7.62, 18.88], [3.16, 16.59, 19.42], [4.43, 9.99, 19.42], [4.43, 12.39, 19.94], [3.16, 5.85, 20.07], [4.43, 14.95, 20.84], [3.16, 8.38, 21.02], [3.16, 10.77, 21.46], [4.43, 17.28, 21.51], [3.16, 13.16, 21.9], [4.42, 6.53, 22.05], [5.69, 9.9, 2.62], [6.95, 12.03, 2.74], [6.96, 7.66, 2.76], [6.96, 3.29, 2.79], [5.69, 5.44, 2.8], [5.69, 1.08, 2.84], [6.96, 9.15, 4.74], [5.69, 11.31, 4.78], [5.7, 6.93, 4.82], [6.96, 13.5, 4.85], [5.69, 2.56, 4.86], [6.96, 4.74, 4.88], [5.7, 8.41, 6.82], [6.96, 10.59, 6.84], [5.69, 12.78, 6.87], [6.96, 6.21, 6.9], [6.96, 1.83, 6.93], [5.7, 4.0, 6.95], [6.96, 12.06, 8.88], [6.96, 7.69, 8.93], [5.7, 9.85, 8.92], [5.7, 5.47, 8.96], [5.69, 14.25, 8.97], [6.96, 3.25, 9.08], [5.71, 11.34, 10.89], [5.69, 6.99, 10.95], [6.96, 13.52, 10.97], [6.96, 4.73, 11.02], [6.96, 9.21, 11.12], [5.7, 15.71, 11.35], [6.96, 11.89, 12.88], [5.65, 5.46, 12.92], [6.96, 7.69, 13.02], [6.96, 14.38, 13.22], [5.71, 9.88, 13.56], [6.96, 3.6, 13.75], [5.7, 12.77, 14.73], [6.96, 6.08, 14.85], [5.69, 15.15, 15.28], [6.96, 8.5, 15.32], [6.96, 10.91, 15.76], [5.69, 4.34, 15.96], [6.96, 13.43, 16.73], [5.7, 6.88, 16.82], [5.7, 9.28, 17.35], [6.96, 15.84, 17.36], [5.7, 11.64, 17.91], [6.96, 5.12, 18.03], [5.7, 14.16, 18.78], [6.96, 7.61, 18.87], [5.7, 16.58, 19.43], [6.96, 9.98, 19.43], [6.95, 12.38, 19.95], [5.69, 5.84, 20.07], [6.96, 14.95, 20.84], [5.69, 8.38, 21.02], [5.69, 10.76, 21.46], [6.95, 17.28, 21.51], [5.69, 13.16, 21.9], [6.95, 6.53, 22.05], [3.16, 3.56, 13.5]]}, "notes_on_the_results": {"doubts": ["For Ag in place of Cu, with one Cu vacancy, at the boundary: the host can rebuild around it into a structure that is 0.97 eV lower in r²SCAN, at the relaxations' settings. That was set aside, so its forms here are only metastable, and a route through rebuilt ones might have a lower top.", "For Ag in place of Cu, with one Cu vacancy, at the boundary: its highest hop along [11-2] moves 4 atoms at once, by 9.4 Å in all, in a cell only 7.6 Å wide, so its barrier may depend on that width.", "For Ag as an interstitial, or on a site beside an interstitial Cu atom, at the boundary: its highest hop along [1-10] moves 6 atoms at once, by 15.1 Å in all, in a cell only 7.6 Å wide, so its barrier may depend on that width.", "For Ag as an interstitial, or on a site beside an interstitial Cu atom, at the boundary: its highest hop along [11-2] moves 5 atoms at once, by 9.2 Å in all, in a cell only 7.6 Å wide, so its barrier may depend on that width."]}, "run_times": ["search for forms and paths on the learned potential PET-MAD, 20 runs (107 to 217 atoms): 3 to 5,897 s each on 8 vCPUs (AMD EPYC, Intel Xeon).", "search for forms and paths on the learned potential PET-MAD, 2 runs (215 to 217 atoms): 7,980 to 28,874 s each on 16 vCPUs (AMD EPYC).", "force constants on the learned potential PET-MAD, from which DFT's optimiser starts, 32 runs (215 to 217 atoms): 57 to 386 s each on 8 vCPUs (AMD EPYC, Intel Xeon).", "r²SCAN relaxations of forms, paths and saddles in the DFT code, 35 runs (215 to 217 atoms): 12 to 308 s each on one H100.", "r²SCAN single point, with a search for lower electronic states, in the DFT code, 20 runs (215 to 217 atoms): 68 to 93 s each on one H100.", "PBEsol stresses of the perfect crystal, for its lattice, in the DFT code (1 atoms): 4 s on 16 vCPUs (AMD EPYC).", "PBEsol single point, with a search for lower electronic states, in the DFT code, 10 runs (215 to 217 atoms): 28 to 37 s each on one H100.", "RPBE stresses of the perfect crystal, for its lattice, in the DFT code (1 atoms): 5 s on 16 vCPUs (AMD EPYC).", "RPBE single point, with a search for lower electronic states, in the DFT code, 10 runs (215 to 217 atoms): 28 to 45 s each on one H100.", "r²SCAN single point, with a search for lower electronic states, in the DFT code, 6 runs (107 to 216 atoms): 30 to 69 s each on one H200.", "PBEsol single point, with a search for lower electronic states, in the DFT code (216 atoms): 28 s on one H200.", "RPBE single point, with a search for lower electronic states, in the DFT code (216 atoms): 29 s on one H200.", "r²SCAN relaxations of forms, paths and saddles in the DFT code, 5 runs (107 to 108 atoms): 112 to 217 s each on 8 vCPUs (AMD EPYC).", "PBEsol single point, with a search for lower electronic states, in the DFT code, 4 runs (107 to 108 atoms): 311 to 349 s each on 8 vCPUs (AMD EPYC).", "RPBE single point, with a search for lower electronic states, in the DFT code, 4 runs (107 to 108 atoms): 305 to 349 s each on 8 vCPUs (AMD EPYC).", "r²SCAN single point, with a search for lower electronic states, in the DFT code (108 atoms): 371 s on 16 vCPUs (AMD EPYC)."]}